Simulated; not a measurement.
{"formula": "CsTiI3", "space_group": "C2/c", "property": "phonon spectrum", "method": {"name": "harmonic phonons by finite displacements in r²SCAN+U+rVV10", "program": "The DFT code for the forces and phonopy 4.13 for the interpolation, with our own scripts for the force constants and sums", "known_error": "In our tests of r²SCAN on magnetic insulators, mostly with a U, the highest optical frequency at Γ, without any longitudinal shift, was typically 1% from the measured one and at worst 35% (17 crystals), and the entropy, which lacks the spins' part, up to 22% too low (4)."}, "notes": ["The force constants are from frozen waves at 8 distinct wavevectors, on a superlattice that is at least 13 Å across.", "Its magnetic state has less symmetry than its space group, as has any distortion that comes with it, which can split modes, and where it makes two kinds of one named point, the softer is listed.", "The LO–TO splitting is from Born charges and ε∞ found by perturbation theory with PBEsol+U, on the crystal as relaxed in PBEsol+U, with a U of 4 eV on Ti, so the longitudinal modes and the highest frequency are less sure than the rest.", "The optical frequencies at Γ are without the shift of the longitudinal modes.", "The sums over the modes are given whether or not the crystal survives to each temperature, and leave out anharmonicity, thermal expansion and the spins' part.", "An instability between the calculated wavevectors could be missed, as could a weak one to a uniform strain.", "The Debye temperature is that of a Debye spectrum with the same mean frequency, and can lie far from the usual one, which rests on the sound waves.", "The dispersion's lines are in the reciprocal axes of the conventional cell, and run from Γ up to the wave that doubles the primitive cell. A point with * is interpolated, which is least sure for the lowest branches, and can make a real mode imaginary. At ζ = 0 the longitudinal modes have their shift for that direction. The moments make some equivalent directions unlike. Each line is only one of those, and its indices don't say which.", "Wavevectors q are in the reciprocal axes of the conventional cell. After ≡ comes the shortest equivalent one.", "The values leave out spin–orbit coupling.", "The remaining notes are on the crystal's structure and ground state.", "In our tests on five chlorides and bromides, the gap in r²SCAN with a U was up to 1.5 eV too narrow.", "r²SCAN+U+rVV10 can choose the wrong magnetic order, or give one to a crystal that really has none.", "With a U, an order of the d orbitals can distort a crystal far more than it really does."], "caution": "Some of these results are doubtful; see the notes after them.", "values": {"has_imaginary_modes": false, "highest_frequency_cm-1": 213, "optical_frequencies_at_gamma_cm-1": [20, 35, 36, 38, 38, 44, 45, 50, 62, 63, 67, 69, 71, 71, 72, 72, 86, 94, 94, 99, 120, 169, 173, 178, 200, 202, 206], "highest_longitudinal_frequency_at_gamma_cm-1": 212, "frequencies_at_zone_boundary_cm-1": {"q = (1, 0, 0) ≡ (0, 1, 0)": [10, 26, 28, 33, 35, 41, 41, 44, 46, 51, 59, 61, 64, 66, 70, 70, 70, 71, 73, 80, 94, 98, 104, 114, 169, 172, 178, 198, 199, 213], "q = (1/2, 1/2, 0)": [11, 25, 28, 33, 35, 40, 41, 43, 46, 51, 59, 60, 64, 66, 68, 71, 71, 72, 73, 80, 93, 98, 105, 114, 169, 173, 177, 198, 200, 211], "q = (0, 0, 1/2)": [26, 26, 26, 26, 39, 39, 39, 39, 42, 42, 43, 43, 60, 60, 77, 77, 77, 77, 82, 82, 83, 83, 112, 112, 180, 180, 190, 190, 202, 202], "q = (1/2, 1/2, 1/2)": [31, 32, 35, 35, 37, 37, 42, 44, 45, 46, 51, 52, 57, 57, 71, 72, 77, 77, 83, 84, 90, 90, 106, 107, 180, 182, 189, 191, 193, 194], "q = (1, 0, 1/2) ≡ (0, 1, 1/2)": [31, 31, 36, 36, 38, 38, 43, 43, 46, 46, 51, 51, 57, 57, 71, 71, 77, 77, 84, 84, 90, 90, 106, 106, 180, 180, 190, 190, 194, 194]}, "dispersion_cm-1": {"(ζ, 0, 0)": {"ζ = 0": [0, 0, 0, 20, 35, 36, 38, 38, 44, 50, 57, 62, 63, 67, 69, 71, 71, 72, 73, 86, 94, 95, 99, 120, 169, 173, 178, 202, 206, 210], "ζ = 1/2*": [11, 27, 30, 34, 34, 38, 41, 42, 47, 50, 58, 60, 64, 67, 68, 70, 71, 72, 72, 78, 97, 98, 103, 114, 169, 173, 177, 199, 203, 207], "ζ = 1": [10, 26, 28, 33, 35, 41, 41, 44, 46, 51, 59, 61, 64, 66, 70, 70, 70, 71, 73, 80, 94, 98, 104, 114, 169, 172, 178, 198, 199, 213]}, "(0, ζ, 0)": {"ζ = 0": [0, 0, 0, 20, 35, 36, 38, 38, 45, 50, 56, 62, 63, 67, 69, 71, 71, 72, 74, 86, 94, 95, 99, 120, 170, 173, 178, 200, 206, 212], "ζ = 1/2*": [7, 16, 26, 29, 35, 36, 39, 39, 45, 53, 56, 62, 62, 68, 69, 70, 71, 72, 73, 81, 94, 99, 100, 117, 169, 173, 178, 199, 202, 213], "ζ = 1": [10, 26, 28, 33, 35, 41, 41, 44, 46, 51, 59, 61, 64, 66, 70, 70, 70, 71, 73, 80, 94, 98, 104, 114, 169, 172, 178, 198, 199, 213]}, "(0, 0, ζ)": {"ζ = 0": [0, 0, 0, 20, 35, 36, 38, 44, 44, 50, 50, 62, 63, 67, 69, 71, 71, 72, 72, 86, 94, 95, 99, 120, 169, 174, 197, 200, 202, 206], "ζ = 1/4*": [10, 11, 27, 29, 34, 35, 38, 42, 43, 47, 48, 52, 52, 72, 72, 75, 75, 77, 77, 78, 91, 91, 104, 118, 173, 177, 195, 198, 199, 205], "ζ = 1/2": [26, 26, 26, 26, 39, 39, 39, 39, 42, 42, 43, 43, 60, 60, 77, 77, 77, 77, 82, 82, 83, 83, 112, 112, 180, 180, 190, 190, 202, 202]}}, "density_of_states": {"bin_width_cm-1": 20, "percent_of_modes": [2, 19, 21, 22, 9, 7, 0, 0, 7, 9, 4]}, "mean_frequency_cm-1": 86, "mean_frequency_by_element_cm-1": {"Cs": 40, "Ti": 170, "I": 73}, "debye_temperature_of_the_mean_frequency_K": 165, "widest_gap_cm-1": 49, "branch_groups": [{"branches": 24, "range_cm-1": [0, 120], "kinetic_energy_percent": {"I": 72, "Cs": 25}}, {"branches": 6, "range_cm-1": [169, 213], "kinetic_energy_percent": {"Ti": 86, "I": 14}}], "zero_point_energy_meV_per_atom": 16.0, "vibrational_free_energy_meV_per_atom": {"50 K": 13, "100 K": 2, "200 K": -34, "298 K": -83, "600 K": -277, "1000 K": -594}, "vibrational_entropy_J_per_K_mol_atoms": {"50 K": 13.7, "100 K": 26.9, "200 K": 42.7, "298 K": 52.4, "600 K": 69.6, "1000 K": 82.3}, "isochoric_heat_capacity_J_per_K_mol_atoms": {"50 K": 16.1, "100 K": 21.4, "200 K": 23.9, "298 K": 24.4, "600 K": 24.8, "1000 K": 24.9}, "isochoric_specific_heat_at_298_K_J_per_g_K": 0.218, "mean_on_site_force_constant_N_per_m": {"Cs": 13, "Ti": 88, "I": 49}, "rms_displacement_along_one_axis_at_298_K_Å": {"Cs": 0.207, "Ti": 0.148, "I": 0.169}, "rms_displacement_along_one_axis_at_0_K_Å": {"Cs": 0.058, "Ti": 0.052, "I": 0.049}, "rms_displacement_by_axis_at_298_K_Å": {"Cs": {"a": 0.199, "b": 0.199, "c": 0.223}, "Ti": {"a": 0.139, "b": 0.137, "c": 0.167}, "I": {"a": 0.163, "b": 0.161, "c": 0.182}}}, "structure": {"cell": {"a": 8.196, "b": 14.181, "c": 6.854, "beta": 90.82}, "sites": [["Cs", "4e", 0, 0.3337, 0.25], ["Ti", "4a", 0, 0, 0], ["I", "4e", 0, 0.833, 0.25], ["I", "8f", 0.2499, 0.4158, 0.744]], "relaxed_in": "r²SCAN+U+rVV10 (U = 1.4 eV on Ti)", "starting_structure": "a calculated one from the Materials Project"}, "ground_state": {"method": "r²SCAN+U+rVV10", "program": "dft", "energy_above_hull_meV_per_atom": 0, "magnetic_order": "antiferromagnetic"}, "notes_on_the_results": {"notes": ["The zone's boundary is listed only where a wave doubles the cell. The softest mode there has 85% of its kinetic energy on I and 11% on Ti, and moves the atoms mostly along c.", "The forces are those of its calculated antiferromagnetic order at 0 K.", "Its d or f orbitals are ordered, and how its modes split depends on which of their states the search found.", "The remaining notes are on the crystal's structure and ground state.", "The crystal's relaxation began in space group P6_3/mmc with 10 atoms in the primitive cell, and didn't keep that symmetry."]}, "run_times": {"this_property": ["r²SCAN+U+rVV10 single point, 151 runs (spin-polarised): from 44 s (20 atoms, 32 k-points) to 2.9 min (40 atoms, 16 k-points) on 16 vCPUs (AMD EPYC), summing to 4.8 h.", "PBEsol+U single point, 2 runs (20 atoms, 18 k-points, spin-polarised): 14 to 24 s each on 16 vCPUs (AMD EPYC).", "PBEsol+U single point, 2 runs (20 atoms, 8 k-points, spin-polarised, light settings): 27 to 31 s each on 4 vCPUs (Intel Xeon).", "PBEsol+U search for the lowest filling of the orbitals, 2 runs (20 atoms, 4 k-points, spin-polarised, light settings): 31 s to 5.0 min each on 4 vCPUs (AMD EPYC).", "PBEsol+U relaxation, 2 runs (20 atoms, spin-polarised): 50 s (18 k-points, 7 steps) and 62 s (60 k-points, 2 steps) on 16 vCPUs (AMD EPYC).", "PBEsol+U single point with band energies, 2 runs (20 atoms, 60 k-points, spin-polarised): 55 s (bands at 14 k-points) and 96 s (bands at 59 k-points) on 16 vCPUs (AMD EPYC).", "PBEsol+U DFPT permittivity and Born charges with their ground state (20 atoms, 18 k-points, further k-points of its own for the field's response, spin-polarised): 7.2 min on 16 vCPUs (AMD EPYC).", "phonopy, phonon spectrum and thermal properties from given force constants (10 atoms): 3 s on 4 vCPUs (AMD EPYC).", "phonopy, phonon density of states from given force constants (10 atoms): 2 s on 4 vCPUs (AMD EPYC).", "phonopy, phonon dispersion from given force constants (10 atoms): 2 s on 4 vCPUs (AMD EPYC).", "Together these used 80 vCPU-hours."]}}